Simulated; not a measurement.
{"formula": "Ag6Au5Zn", "space_group": "C2/m", "property": "relaxed structure and formation energy", "method": {"name": "r²SCAN", "program": "dft", "known_error": "On alloys and other crystals with few anions or none in our tests, it missed measured formation enthalpies by 0.05 eV per atom and volumes by 1.5% on average. Its competing phases and elements may have used any of our builds. Put on one zero, their energies agreed within 0.13 meV per atom in nine of ten, but about one magnetic run in fifty ended in another state."}, "notes": ["A learned potential took the relaxation's first steps, and DFT finished it. No distortion of lower symmetry was looked for, except any that an order of spins or orbitals brings, so the crystal may be unstable against one.", "The values with spin–orbit coupling rest on a further run, with no atom moved. All the others leave it out.", "The hull is built from a list of measured and predicted phases of these elements, in the same method. Most of those were relaxed by a learned potential and then loosely by DFT, which in a few left the potential's cell as it was.", "In our tests the cohesive energies of 22 transition metals missed by 0.4 eV per atom on average, and a compound carries its elements' errors in proportion.", "The states at the Fermi level are averaged over about 0.1 eV.", "A label such as Ag1 counts that element's sites, in the structure's order.", "The formation energy is relative to fcc Ag, fcc Au and hcp Zn."], "structure": {"cell": {"a": 9.602, "b": 8.606, "c": 5.029, "beta": 99.32}, "sites": [["Ag", "4i", 0.2497, 0, 0.7433], ["Ag", "8j", 0.2488, 0.335, 0.7501], ["Au", "2a", 0, 0, 0], ["Au", "4g", 0, 0.3377, 0], ["Au", "4h", 0, 0.1741, 0.5], ["Zn", "2d", 0, 0.5, 0.5]], "relaxed_in": "r²SCAN", "before_relaxation": {"source": "a calculated one from the Alexandria database", "space_group": "C2/m", "cell": {"a": 9.759, "b": 8.779, "c": 5.029, "beta": 100.5}, "sites": [["Ag", "4i", 0.2492, 0, 0.7443], ["Ag", "8j", 0.2488, 0.3352, 0.7502], ["Au", "2a", 0, 0, 0], ["Au", "4g", 0, 0.3379, 0], ["Au", "4h", 0, 0.1729, 0.5], ["Zn", "2d", 0, 0.5, 0.5]]}}, "values": {"formation_energy_eV_per_atom": -0.071, "energy_above_hull_meV_per_atom": 29, "cohesive_energy_eV_per_atom": 3.05, "band_gap_eV": 0.0, "states_at_fermi_level_per_eV_per_atom": 0.28, "unenhanced_sommerfeld_coefficient_mJ_per_K2_per_mol_of_atoms": 0.65, "density_g_per_cm3": 13.75, "volume_Å3_per_atom": 17.09, "magnetic_order": "none", "formation_energy_with_spin_orbit_eV_per_atom": -0.073, "band_gap_with_spin_orbit_eV": 0.0, "states_at_fermi_level_with_spin_orbit_per_eV_per_atom": 0.28, "dimensions_of_bonding": 3, "is_polar": false, "nearest_neighbours_Å": {"Au–Au": 2.79, "Au–Zn": 2.81, "Ag–Ag": 2.84, "Ag–Au": 2.87}, "neighbours": {"Ag1": "6 Ag (2 at 2.86, 2 at 2.88 and 2 at 2.91 Å), 1 Zn at 2.87 Å and 5 Au (3 at 2.90 and 2 at 2.92 Å) [cuboctahedron]", "Ag2": "6 Ag at 2.84 to 2.91 Å, 5 Au (2 at 2.87, 2 at 2.90 and 1 at 2.94 Å) and 1 Zn at 2.89 Å [cuboctahedron]", "Au1": "6 Ag at 2.90 Å and 6 Au (2 at 2.91 and 4 at 2.93 Å) [cuboctahedron]", "Au2": "4 Au (1 at 2.79, 2 at 2.88 and 1 at 2.91 Å), 6 Ag (2 at 2.87, 2 at 2.90 and 2 at 2.94 Å) and 2 Zn at 2.88 Å [cuboctahedron]", "Au3": "1 Zn at 2.81 Å, 6 Ag (2 at 2.87, 2 at 2.90 and 2 at 2.92 Å) and 5 Au (2 at 2.88, 2 at 2.93 and 1 at 3.00 Å) [cuboctahedron]", "Zn": "6 Au (2 at 2.81 and 4 at 2.88 Å) and 6 Ag (2 at 2.87 and 4 at 2.89 Å) [cuboctahedron]"}, "lowest_mixture_of_other_formulas": [{"formula": "Ag4Au3", "space_group": "Immm", "share_of_atoms": 0.467, "formation_energy_eV_per_atom": -0.074, "structure_is_from": "Alexandria"}, {"formula": "AgAu2Zn", "space_group": "P4/mmm", "share_of_atoms": 0.333, "formation_energy_eV_per_atom": -0.162, "structure_is_by_analogy": true}, {"formula": "Ag3Au", "space_group": "Pm-3m", "share_of_atoms": 0.2, "formation_energy_eV_per_atom": -0.059, "structure_is_from": "the Materials Project"}], "energy_above_that_mixture_meV_per_atom": 29}, "notes_on_the_results": {"notes": ["Another structure of this formula, one from Alexandria in space group Immm, lies 8 meV per atom below the crystal. That structure has a formation energy of −0.080 eV per atom and 17.1 Å³ per atom, and is listed with 12 atoms in its primitive cell. On its own mesh of k-points, that structure's gap is zero in r²SCAN.", "No lower state came from starting with parallel spins."]}, "run_times": {"relaxation_and_ground_state": ["The learned potential PET-MAD, first guess at the structure, which DFT may not use (12 atoms): 14 s on 4 vCPUs (Intel Xeon).", "r²SCAN single point, 2 runs (12 atoms): 13 s (144 k-points, light settings) and 22 s (48 k-points, spin-polarised) on 4 vCPUs (Intel Xeon).", "r²SCAN single point, 3 runs (12 atoms): from 13 s (144 k-points, spin-polarised, light settings) to 22 s (500 k-points) on 16 vCPUs (Intel Xeon), summing to 50 s.", "r²SCAN relaxation, 2 runs (12 atoms, 5 steps): 19 s (196 k-points) and 42 s (500 k-points) on 16 vCPUs (Intel Xeon).", "r²SCAN single point with band energies (12 atoms, 216 k-points, bands at 326 k-points): 36 s on 16 vCPUs (Intel Xeon).", "r²SCAN single point with density of states (12 atoms, 90 k-points, 720-point k-mesh for the density of states): 21 s on 16 vCPUs (Intel Xeon).", "r²SCAN+SOC single point with density of states (12 atoms, 90 k-points, 720-point k-mesh for the density of states): 61 s on 16 vCPUs (Intel Xeon).", "Together these used 64 vCPU-minutes."]}}